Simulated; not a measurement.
{"formula": "Y8SnSb5", "space_group": "I-4", "property": "orbital make-up of the electronic states", "method": {"name": "r²SCAN+rVV10, with Löwdin's projections of the states", "program": "our DFT code", "known_error": "In our tests on 61 crystals, our DFT code and VASP agreed within 0.05 eV on a centre and 1 point on a share nine times in ten, but another choice of orbitals often changes a share by 10 to 60% of itself, and typically moves a centre by 0.1 eV, or by 0.3 for an early metal's d and 0.7 for a metal's p."}, "notes": ["Our DFT code projects the states on free atoms' orbitals, made orthogonal by Löwdin's method, and our own script averages over energy, so counts and shares are approximate.", "A shell's centre is the mean energy of the middle 80% of its filled states, over all its element's atoms, and its marks are the means around their 10% and 90% points. Its count includes its share of the bonds, so a formally empty shell has one too.", "Energies are from the Fermi level, and states are counted down to −17 eV. A shell may have gaps between its marks, so its centre is a mean and needn't be a level. Weight in a distant band can pull a mark far out, and the centre too.", "Densities of states are of both spins, and are converged to about 5%, except beside narrow peaks and in dips. Those at the Fermi level are averaged over about 0.1 eV, so beside a steep edge they take in its tail.", "The rest of the states lies in shells that aren't named, such as most elements' outer s, or in no orbital, as between the atoms. Most metals' empty p shells aren't projected on, so their neighbours' counts and shares take in part of that weight.", "The d shell of Y is wide enough to take in part of the neighbours' states, so its weight in the filled states and at the Fermi level can be too high.", "These states are calculated without spin–orbit coupling, which would split Sb 5p and Sn 5p."], "caution": "The crystal's structure or ground state is in some doubt; see the notes after the results.", "structure": {"cell": {"a": 9.197, "c": 9.213}, "sites": [["Y", "8g", 0.0715, 0.1774, 0.3018], ["Y", "8g", 0.0723, 0.3206, 0.9466], ["Sn", "2a", 0, 0, 0], ["Sb", "2c", 0, 0.5, 0.25], ["Sb", "8g", 0.1241, 0.2502, 0.624]], "relaxed_in": "r²SCAN+rVV10", "starting_structure": "a calculated one from the Alexandria database"}, "values": {"filled_shells": {"Y 4d": {"electrons_per_atom": 2.1, "centre_eV": -2.38, "lower_mark_eV": null, "upper_mark_eV": -0.3}, "Sn 5s": {"electrons_per_atom": 1.3, "centre_eV": -7.67, "lower_mark_eV": -7.8, "upper_mark_eV": -6.2}, "Sn 5p": {"electrons_per_atom": 3.2, "centre_eV": -2.11, "lower_mark_eV": -3.9, "upper_mark_eV": -1.3}, "Sb 5s": {"electrons_per_atom": 1.5, "centre_eV": -9.9, "lower_mark_eV": -10.4, "upper_mark_eV": -8.9}, "Sb 5p": {"electrons_per_atom": 3.8, "centre_eV": -3.12, "lower_mark_eV": -4.5, "upper_mark_eV": -1.9}}, "states_at_the_fermi_level_per_eV_per_atom": 0.57, "mean_states_per_eV_per_atom_in_ranges_from_the_fermi_level": {"−1.5 to 0 eV": 0.34, "−0.3 to 0 eV": 0.44, "0 to 0.3 eV": 0.76, "0 to 1.5 eV": 0.71}, "shares_at_the_fermi_level_percent": {"Y 4d": 83, "Sb 5p": 7, "Sn 5p": 2, "the rest": 7}, "states_at_the_fermi_level_per_eV_per_atom_of_its_element": {"Y 4d": 0.82, "Sn 5s": 0.007, "Sn 5p": 0.17, "Sb 5s": 0.006, "Sb 5p": 0.12}}, "ground_state": {"method": "r²SCAN+rVV10", "program": "our DFT code", "energy_above_hull_meV_per_atom": 40, "magnetic_order": "ferromagnetic"}, "notes_on_the_results": {"notes": ["Part of Y 4d lies far down, among the s bands, which pull its lower mark down to −7.0 eV, so that isn't given as a value.", "Within 1.5 eV of the Fermi level the density of states, per eV and atom and averaged over about 0.1 eV, is highest (0.93) at +0.65 eV. Within 1.5 eV of the Fermi level it is lowest (0.040) at −0.90 eV.", "The remaining notes are on the crystal's structure and ground state.", "DFT often gives a metal weak moments that the real one lacks, so this one's may not be real."]}, "run_times": {"this_property": ["Our DFT code, r²SCAN+rVV10 single point with density of states (14 atoms, 6×6×6 k-mesh, 10×10×10 k-mesh for the density of states, spin-polarised): 3.4 min on 16 vCPUs (AMD EPYC)."]}}